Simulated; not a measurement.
{"formula": "LaSc", "space_group": "P4/mmm", "property": "plasma frequency and Fermi velocity", "method": {"name": "r²SCAN", "program": "The DFT code and BoltzTraP2 26.3.1", "known_error": "In our tests on 28 metals, its plasma frequencies missed the measured ones by 13% in the median and were mostly too high, most of all in the magnets Fe and FeSn, at 1.7 and 2.6 times the measured."}, "notes": ["BoltzTraP2 interpolated the bands from 720 irreducible k-points. The sums over the Fermi surface are at 300 K, without spin–orbit coupling. The plasma frequency is Drude's, unscreened. All electrons are taken to have one mean free path λ, which isn't calculated. Correlations that make electrons heavier are left out."], "values": {"plasma_frequency_eV": 4.38, "rms_fermi_velocity_1e5_m_per_s": 4.57, "resistivity_times_mean_free_path_1e-16_ohm_m2": 12.2, "lowest_plasma_frequency_eV": 4.06, "highest_plasma_frequency_eV": 4.52, "resistivity_times_mean_free_path_along_best_axis_1e-16_ohm_m2": 11.2, "resistivity_times_mean_free_path_along_worst_axis_1e-16_ohm_m2": 14.9}, "structure": {"cell": {"a": 3.814, "c": 4.236}, "sites": [["La", "1a", 0, 0, 0], ["Sc", "1d", 0.5, 0.5, 0.5]], "relaxed_in": "r²SCAN", "starting_structure": "a calculated one from the Alexandria database"}, "ground_state": {"method": "r²SCAN", "program": "dft", "energy_above_hull_meV_per_atom": 70, "magnetic_order": "none"}, "notes_on_the_results": {"notes": ["The plasma frequency is 4.52 eV in the ab plane and 4.06 along c, with a root mean square of 4.38. On their own k-mesh, these sums have 1.08 states per eV and atom at the Fermi level.", "The resistivity times λ is 11.2 × 10⁻¹⁶ Ω m² in the ab plane and 14.9 along c, with a harmonic mean of 12.2."]}, "run_times": {"this_property": ["r²SCAN single point with band energies, 5 runs (2 atoms, 700 k-points): from 4 s (bands at 120 k-points) to 6 s (bands at 720 k-points) on 4 vCPUs (AMD EPYC), summing to 25 s.", "BoltzTraP2, band interpolation and Boltzmann transport, 3 runs (2 atoms): from 4 s (3 bands, 120 irreducible k-points) to 7 s (4 bands, 720 irreducible k-points) on 4 vCPUs (AMD EPYC), summing to 16 s.", "Together these used 2.7 vCPU-minutes."]}}